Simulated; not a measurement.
{"formula": "CaZnSn", "space_group": "P6_3mc", "property": "Seebeck coefficient against doping and temperature", "of": {"carriers": "electrons"}, "method": {"name": "Boltzmann equation at a constant relaxation time, on HSE06's bands with spin–orbit coupling, as our own script fitted them to its levels and r²SCAN's", "program": "The DFT code and BoltzTraP2 26.3.1", "known_error": "In our tests on five undoped semimetals at 300 K, it had the wrong sign in two, and missed the measured coefficients by 8 to 79 μV/K, while it gave another, Fe₂VAl, a false gap of about 1 eV. In later tests with the DFT code on ScAs and WSi₂, whose bands overlap by over 1 eV, it had the right signs, and missed their small coefficients by up to 7 μV/K. Our only test on a doped crystal whose bands overlap by over 0.1 eV in r²SCAN was Cu₃SbSe₄, which is really a semiconductor, and there it missed measured coefficients by up to 370 μV/K."}, "notes": ["BoltzTraP2 interpolated the bands from 658 k-points that symmetry leaves distinct, and misses further points near the edges by about 4 meV.", "Each mass is that of one parabolic band with as many electrons and the same conductivity or Seebeck coefficient. Those are of the electrons alone, and count the undoped crystal's own among them.", "The values without an axis are for grains of all orientations side by side.", "While one sign of carrier conducts, the coefficient depends on how the relaxation time changes with energy, and not on its length. The second set of values has scattering in proportion to the density of states, which in doped crystals missed measurements by more, nearly always falling short, and sometimes had the wrong sign. Among undoped semimetals it had the measured sign in CoSi, NbP, NbAs, TaAs and ScAs, but on r²SCAN's bands not in Fe₂VAl.", "Doping only moves the Fermi level in the static crystal's bands, which is crude at 10²¹ per cm³. Phonon drag and polarons are left out, and whether the crystal can be so doped or so heated isn't calculated."], "caution": "Some of these results are doubtful; see the notes after them.", "values": {"seebeck_coefficient_microvolt_per_K": null}, "structure": {"cell": {"a": 4.644, "c": 7.579}, "sites": [["Ca", "2a", 0, 0, 0], ["Zn", "2b", "1/3", "2/3", 0.1882], ["Sn", "2b", "1/3", "2/3", 0.7802]], "relaxed_in": "r²SCAN", "starting_structure": "a measured one from the Crystallography Open Database"}, "ground_state": {"method": "r²SCAN", "program": "dft", "energy_above_hull_meV_per_atom": 0, "magnetic_order": "none"}, "notes_on_the_results": {"notes": ["The fit to HSE06's levels misses by more than our check allows. So the figures are only a guide, and aren't counted as this crystal's values.", "The bands are r²SCAN's, corrected by a fit to HSE06's own levels at 72 k-points. Near the edges the fit misses a point that is left out of it by about 38 meV, on average.", "The bands have an overlap of 0.76 eV, against an overlap of 0.63 eV in r²SCAN with spin–orbit coupling. A narrow gap or an overlap can change much with the method, and these results with it.", "Within 0.3 eV of their bottom, the conduction bands have minima at M (3 valleys). Near the valence band's top the fit misses one of HSE06's own levels by 72 meV. Valleys with a barrier of under 15 meV between them count as one.", "If the real crystal has a gap, even HSE06 may leave it too narrow or closed, since the structure was relaxed without one, which can move the bonds that set it.", "The undoped crystal's own electrons and holes change the coefficient by 10 μV/K or more up to 10²⁰ per cm³ at 300 K, up to 10²¹ at 600 K and up to 10²¹ at 900 K, and the second set's often at heavier doping and lower temperature too. Those values hang on the overlap, and on giving electrons and holes the same relaxation time.", "The undoped values hang on the overlap, and the coefficient above all on the assumption that electrons and holes have the same relaxation time. At 900 K the two sets disagree even in its sign, so the bands alone don't settle it.", "The highest power factor is sought among the dopings of 10¹⁷ to 10²¹ per cm³ that give the coefficient the carriers' own sign, and leave the Fermi level within 0.5 eV of the overlap. At 300, 600 and 900 K it is still rising at one of those limits. At 300, 600 and 900 K its coefficient is under 100 μV/K in size, so the carriers' own conduction of heat would leave a poor thermoelectric."]}, "run_times": {"this_property": ["r²SCAN+SOC single point with band energies, 10 runs (6 atoms, 486 k-points): from 12 s (bands at 5 k-points) to 36 s (bands at 123 k-points) on 16 vCPUs (AMD EPYC), summing to 4.0 min.", "Gaussian-process model of a hybrid's correction to the bands, 5 runs: 2 to 3 s each on 4 vCPUs, summing to 11 s.", "HSE06+SOC single point with band energies, 4 runs (6 atoms, 48 k-points, light settings): from 4.8 min (bands at 15 k-points) to 6.2 min (bands at 19 k-points) on 16 vCPUs (AMD EPYC), summing to 22 min.", "BoltzTraP2, band interpolation and Boltzmann transport (6 atoms, 16 bands, 658 irreducible k-points): 41 s on 4 vCPUs (Intel Xeon).", "BoltzTraP2, band interpolation and search for valleys (6 atoms, 16 bands, 658 irreducible k-points): 35 s on 4 vCPUs (Intel Xeon).", "Together these used 7.0 vCPU-hours."]}}